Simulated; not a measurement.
{"formula": "SrCd2O3", "space_group": "Immm", "property": "refractive index and optical absorption", "method": {"name": "r²SCAN by independent particles, moved to HSE06's gap, without excitons, local fields, phonons or spin–orbit coupling", "program": "dft", "known_error": "In our tests on 54 crystals with direct gaps over 1.2 eV, it missed the refractive index measured below the gap by 3% on average, while Abbe numbers were about a quarter too high, and absorption near the edge was often only half the measured."}, "notes": ["The onsets share the error of HSE06's gap. In our tests on 31 oxides and halides of Zn, Cd, Ga, In, Ge, Sn or Sb, HSE06's gap was nearly always narrower than the measured one, by 0.55 eV on average.", "The remaining notes are on the crystal's structure and ground state.", "The gap of an oxide of Zn, Cd, In or tetravalent Sn in r²SCAN is often half the real one."], "values": {"refractive_index_at_long_wavelengths": 2.12, "electronic_permittivity": 4.49, "refractive_index_at_589_nm": 2.22, "refractive_index_at_589_nm_by_polarisation": {"along a": 2.24, "along b": 2.21, "along c": 2.22}, "birefringence_at_long_wavelengths": 0.032, "birefringence_at_589_nm": 0.033, "abbe_number": null, "onset_of_direct_absorption_at_1_per_μm_eV": 2.82, "onset_above_band_gap_eV": 0.83, "onset_of_direct_absorption_at_10_per_μm_eV": 3.36, "direct_absorption_at_589_nm_per_μm": 0, "efficiency_of_an_ideal_solar_cell_0.5_μm_thick_by_direct_absorption_percent": 5.6}, "structure": {"cell": {"a": 3.423, "b": 4.931, "c": 10.151}, "sites": [["Sr", "2a", 0, 0, 0], ["Cd", "4i", 0, 0, 0.3316], ["O", "2d", 0.5, 0, 0.5], ["O", "4j", 0.5, 0, 0.1792]], "relaxed_in": "r²SCAN", "starting_structure": "a calculated one from the Alexandria database"}, "ground_state": {"method": "r²SCAN", "program": "dft", "energy_above_hull_meV_per_atom": 12, "magnetic_order": "none"}, "notes_on_the_results": {"notes": ["Every transition is moved up by 0.82 eV, which makes the least direct gap 2.02 eV, as in HSE06. The band gap in HSE06 is 1.99 eV, and without phonons nothing is absorbed between the two.", "The transition across r²SCAN's least direct gap, at Γ, is forbidden or nearly so: its Kane energy 2|p|²/m is under 0.01 eV. The first transition at that point whose mean Kane energy is 1 eV or more lies 0.60 eV higher.", "Direct absorption that is under 1 per μm, but can still matter in a thick piece, begins at the least direct gap of 2.02 eV.", "Some polarisation reaches 1 per μm at 2.66 eV, and at 3.09 eV all of them do, a spread of 0.44 eV. By axis, it is first reached at 3.09 eV along a, 2.66 eV along b and 2.86 eV along c.", "Up to 9 eV, the mean ε₂, smoothed by 0.1 eV, has peaks of 4.4 at 6.4 eV and 3.7 at 7.3 eV.", "The mean index rises by 0.1100 from 656 to 486 nm, for an Abbe number of 11.1, which doesn't count, since the crystal absorbs at or near those wavelengths.", "Sunlight (AM1.5G) offers 14.8 mA/cm² above the band gap of 1.99 eV, of which a film 500 nm thick on a mirror, with no reflection at its front, absorbs 3.7. With only the radiative loss of a perfect absorber with that gap, a film's efficiency would be 5.6%."]}, "run_times": {"this_property": ["HSE06 single point with band energies (6 atoms, 243 k-points, bands at 6 k-points): 16 s on 16 vCPUs (Intel Xeon).", "r²SCAN single point with independent-particle optics (6 atoms, 192 k-points, 96-point k-mesh for the optics, 58 bands, k·p interpolation between the k-points): 26 s on 4 vCPUs (Intel Xeon).", "r²SCAN single point with independent-particle optics (6 atoms, 192 k-points, 1 k-point for the optics, 14 empty bands): 7 s on 4 vCPUs (Intel Xeon).", "Together these used 6.5 vCPU-minutes."]}}